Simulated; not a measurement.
{"formula": "Pt6Si5", "space_group": "P2_1/m", "property": "Bader charges", "method": {"name": "r²SCAN, with Bader's analysis of the density", "program": "our DFT code", "known_error": "In our tests on over 100 crystals, our DFT code's and VASP's mean charges of an element differed by 0.01 e in the median, and by about 0.3 e at most, in perchlorates, where our DFT code's match a calculation with all the electrons."}, "notes": ["Sites are numbered by element in the order of the structure's list, and are given only where an element's atoms differ by 0.05 e or more.", "A Bader charge is not an oxidation state: in a salt it's usually smaller, and in an alloy it also counts how the atoms share the space.", "Our own script averages the atoms' charges, and gives any maximum of the density on a bond between two like atoms of a non-metal or metalloid to those atoms.", "Electrons between the atoms, as in an electride, count as an atom's unless the density has a maximum there.", "The values leave out spin–orbit coupling."], "structure": {"cell": {"a": 6.191, "b": 3.519, "c": 15.474, "beta": 93.41}, "sites": [["Pt", "2e", 0.0074, 0.25, 0.2816], ["Pt", "2e", 0.1979, 0.25, 0.9987], ["Pt", "2e", 0.2808, 0.25, 0.8219], ["Pt", "2e", 0.3405, 0.25, 0.1737], ["Pt", "2e", 0.5288, 0.25, 0.577], ["Pt", "2e", 0.8515, 0.25, 0.4479], ["Si", "2e", 0.2216, 0.25, 0.4263], ["Si", "2e", 0.2318, 0.25, 0.665], ["Si", "2e", 0.5647, 0.25, 0.9357], ["Si", "2e", 0.6846, 0.25, 0.7206], ["Si", "2e", 0.9457, 0.25, 0.1198]], "relaxed_in": "r²SCAN", "starting_structure": "a calculated one from the Materials Project"}, "values": {"mean_charges_e": {"Pt": -1.11, "Si": 1.33}, "charges_of_unlike_sites_e": {"Pt1": -0.94, "Pt2": -1.01, "Pt3": -1.0, "Pt4": -1.06, "Pt5": -1.74, "Pt6": -0.91, "Si1": 1.63, "Si2": 1.35, "Si3": 1.18, "Si4": 1.36, "Si5": 1.12}, "mean_basin_volumes_Å3": {"Pt": 19.9, "Si": 9.8}}, "ground_state": {"method": "r²SCAN", "program": "our DFT code", "energy_above_hull_meV_per_atom": 0, "magnetic_order": "none"}, "run_times": {"this_property": ["Our DFT code, r²SCAN single point with Bader charges (22 atoms, 280 k-points): 31 s on 16 vCPUs (AMD EPYC)."]}}